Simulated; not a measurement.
{"formula": "Ba2MgBiSb", "space_group": "Cmc2_1", "property": "piezoelectric response", "method": {"name": "r²SCAN+rVV10, from the Berry phases and stresses of strained cells, the Born charges and the vibrations at Γ, at 0 K, with the response to a field in r²SCAN", "program": "dft", "known_error": "In our tests of r²SCAN on three crystals like wurtzite, d₃₃ was 2 to 20% from the measured one, and a soft crystal's coefficients, or those whose electrons' and atoms' parts largely cancel, can be much further off."}, "notes": ["The coefficients are the independent ones of one domain, in Voigt's notation, with x along a and y in the plane of a and b. e is for a held strain, and d for a free crystal. Both change sign in the inverted crystal.", "The remaining notes are on the crystal's structure and ground state.", "The ground state's two gaps alone don't show whether spin–orbit coupling has inverted the bands.", "Without spin–orbit coupling, the gap in r²SCAN+rVV10 of a compound of Pb, Bi or Po can be far wider than the real one, as it is in PbTe and Bi₂Te₃.", "With spin–orbit coupling a gap in r²SCAN+rVV10 is usually too narrow, unless the bands are inverted, so it needn't be nearer the real one than the gap without."], "caution": "Some of these results are doubtful; see the notes after them.", "structure": {"cell": {"a": 4.957, "b": 18.597, "c": 8.423}, "sites": [["Ba", "4a", 0, 0.033, 0], ["Ba", "4a", 0, 0.2022, 0.3171], ["Mg", "4a", 0, 0.4085, 0.145], ["Bi", "4a", 0, 0.1693, 0.7258], ["Sb", "4a", 0, 0.44, 0.7946]], "relaxed_in": "r²SCAN+rVV10", "starting_structure": "a calculated one from the Open Quantum Materials Database"}, "values": {"largest_longitudinal_e_C_per_m2": 0.54, "largest_longitudinal_d_pC_per_N": 28.9, "largest_shear_d_pC_per_N": 39.6, "size_of_hydrostatic_d_pC_per_N": 6.4, "largest_longitudinal_g_mV_m_per_N": 184, "largest_thickness_coupling_k2_percent": 5.6, "largest_shear_thickness_coupling_k2_percent": 10.4, "largest_clamped_film_e31f_C_per_m2": 0.68, "largest_harvesting_figure_GPa": 3.2, "e_C_per_m2": {"e15": -0.05, "e24": -0.24, "e31": -0.02, "e32": -0.34, "e33": 0.54}, "d_pC_per_N": {"d15": -2.1, "d24": -16.1, "d31": -4.4, "d32": -18.1, "d33": 28.9}, "elastic_constants_GPa": {"C11": 65.3, "C12": 21.4, "C13": 22.7, "C22": 49.8, "C23": 22.6, "C33": 36.2, "C44": 14.8, "C55": 24.5, "C66": 26.3}}, "ground_state": {"method": "r²SCAN+rVV10", "program": "dft", "energy_above_hull_meV_per_atom": 5, "magnetic_order": "none"}, "notes_on_the_results": {"notes": ["The longitudinal e is largest in size along c, at +0.54 C/m². Of that, +0.12 comes from the electrons with the atoms held, and +0.42 from the atoms' shifts, to which the vibration at 65 cm⁻¹ (89% Ba, by kinetic energy) gives +0.23.", "A plate's most nearly longitudinal thickness vibration has a coupling k² of up to 5.6%, with the plate's normal along c. Along it, the static permittivity with the cell held is 15.3, and the stiffness against stretching is 36 GPa. A shear thickness vibration's k² is up to 10.4%, with the normal along (x, y, z) = (0.00, 0.52, 0.86). Its motion is along (x, y, z) = (0.00, 0.78, −0.63), with an e of 0.41 C/m² in size and a stiffness at zero field of 10.5 GPa. The static permittivity along that normal is 15.4.", "In a film that its substrate holds in the plane, the transverse coefficient e₃₁,f, which is the charge on its faces for a stretch in the plane, is up to 0.68 C/m² in size, with the film's normal along c. With that normal, e₃₁,f is −0.68 C/m² for a stretch along (x, y, z) = (0.00, 1.00, 0.00), against −0.35 for one across that. Of the −0.68, −0.08 comes from the electrons with the atoms held, and −0.60 from the atoms' shifts. The harvesting figure e₃₁,f²/ε is up to 3.2 GPa, with the normal along c, where the film's relative permittivity is 16.2.", "In size, the largest longitudinal d is 28.9 pC/N, along c. The largest voltage coefficient g of a plate with electrodes on its faces, which is d over the free crystal's permittivity, both along its normal, is 184 mV m/N, along c. The largest shear coefficient of any cut is 39.6 pC/N in size, with the field along (x, y, z) = (0.00, 0.54, 0.84), and the shear in a plane that contains the field. The hydrostatic coefficient, which is the polarisation that an equal pressure on all sides gives, is 6.4 pC/N in size. For a field along the polar axis, in whichever sense gives the larger result, the least of the three principal strain coefficients is −18.1 pC/N.", "Spin–orbit coupling may invert the bands, and these values, which leave it out, could then be far off."]}, "run_times": {"this_property": ["r²SCAN+rVV10 finite-difference Γ-point phonons with their ground state (10 atoms, 60 k-points): 86 s on 16 vCPUs (AMD EPYC).", "r²SCAN DFPT permittivity and Born charges with their ground state (10 atoms, 60 k-points, 225-point k-mesh for the density and further k-points of its own for the field's response): 76 s on 16 vCPUs (AMD EPYC).", "r²SCAN+rVV10 single point with Berry-phase polarisation, 7 runs (10 atoms, 196 k-points): 12 to 39 s each on 16 vCPUs, summing to 2.5 min.", "Together these used 83 vCPU-minutes."]}}